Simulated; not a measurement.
{"formula": "RbThSe2F", "space_group": "P2_1/m", "property": "barrier to an ion's migration", "of": {"ion": "Rb", "charge": 1, "mechanism": "interstitial", "path": "the easiest"}, "method": {"name": "HSE06 in a supercell, on paths from nudged elastic bands in the learned potential PET-MAD", "program": "The DFT code, with UPET 0.3.1 and ASE 3.30 for the paths", "known_error": "In our tests on 21 barriers of charged defects in insulators, nearly all of them vacancies, HSE06 missed the measured one by 0.16 eV on average and was too low in 17, where r²SCAN missed by 0.13 eV."}, "notes": ["The barrier is the least energy, above the lowest form of one isolated interstitial, at which the hops that were found join into an endless path. The energy to make the interstitial, its binding to other defects, and zero-point motion are left out.", "The supercell has 60 atoms and repeats every 10.3 Å, with the crystal's lattice held. The interstitial is made by adding Rb⁺, against a uniform background charge, so no polaron goes with it. The lattice is r²SCAN+rVV10's, and HSE06's own could give another barrier. Nothing is added to HSE06 for the dispersion forces that the ground state's method has. The potential has no notion of charge, so its own energies may be those of another charge.", "The potential's own figures, the hops' lengths and the size corrections come from structures that the learned potential PET-MAD relaxed and DFT didn't. The potential was trained on r²SCAN, and has no notion of charge.", "Each energy has its own size correction, for the strain between the defect and its periodic copies, which the potential finds in a cell of 240 atoms.", "HSE06 samples the supercell's whole zone with one special k-point.", "The search follows a limited number of forms and hops, and can miss a lower path.", "Fixed settings of the search for hops, unless a run says otherwise: BFGS relaxes the defect's forms to 0.015 eV/Å or for 150 steps, whichever comes first. Each hop is first relaxed halfway along, in up to 5 of the roomiest ways past the atoms in between. Only hops that may bear on a barrier, and a few more, get a band, by one of those ways. Another way gets one only if its middle lies below that band's top, so a lower way can be missed. A band starts with 5 to 9 images between its ends, and has springs of 1 eV/Å² and the improved tangent. FIRE moves it to 0.3 eV/Å or for 25 steps, and then, with its top image climbing and looser limits for the others, to 0.04 eV/Å or for 80 steps. A band that passes a resting place is split there. A top image that hasn't settled is then moved on its own, by BFGS. A hop is given up if its ends relax to other places, if over 0.12 eV/Å is left on its top image, or if an atom jumps over 2.2 Å between images. In a larger cell BFGS relaxes each form and saddle to 0.01 eV/Å or for 110 steps, with a saddle kept from moving along its unstable mode, or along its band if none is found. It counts as lost there if its fastest atom's distance to one of its 4 nearest neighbours changes by over 0.3 Å. Any band still running 120 minutes into the search is stopped, and so is any relaxation at 180 minutes.", "Fixed settings of the denser bands in PET-MAD: up to 12 hops that still have no saddle, and may decide the easiest path or the barrier that was asked for, get such bands from two starts, and keep the lower. Those have 7 to 35 images between their ends, whatever number the run has set, and springs of 5 eV/Å². FIRE moves them whole for up to 250 steps, and only then do their top images climb, by BFGS. They are given up 220 minutes into the search, and in this potential the search's other two limits on time are 180 minutes longer than usual.", "Fixed settings of DFT's correction of a hop: it takes up to 10 quasi-Newton steps, which start from the potential's force constants and move no atom over 0.2 Å. They end once the next is predicted to change the energy by under 0.02 eV, or 0.06 after the last that is allowed, and that change is added. A saddle whose first forces reach 0.15 eV/Å (rms) is also tested by a step off it, if any step is left. HSE06 takes its own such steps after the semilocal functional's, from that one's geometry and force constants wherever it has settled the cell.", "The values leave out spin–orbit coupling.", "The remaining notes are on the crystal's structure and ground state.", "The gap in r²SCAN+rVV10 is typically 20 to 30% too narrow, by our tests."], "caution": "Some of these results are doubtful; see the notes after them.", "values": {"barrier_eV": 0.18, "path_crosses_the_crystal": "along b", "hops_calculated_in_DFT": [{"between": "form A and form A", "length_Å": 2.21, "saddle_above_the_lowest_form_eV": 0.18}], "energy_above_the_lowest_form_eV": {"form A": 0.0, "form B": 0.07}, "neighbours_of_the_moving_ion": {"at_the_limiting_saddle": "2 F at 2.61 Å and 2 Se at 3.10 Å", "nearest_other_atom_there": "Rb at 3.39 Å", "nearest_F_there_had_they_not_moved": "2.61 Å"}, "size_correction_in_the_barrier_eV": -0.05, "by_the_learned_potential_alone": {"barrier_eV": 0.21, "energies_along_the_limiting_hop_without_size_correction_eV": [0.0, 0.06, 0.2, 0.26, 0.18, 0.06, 0.01], "limiting_hop_bows_by_Å": 0.0}}, "structure": {"cell": {"a": 7.89, "b": 4.332, "c": 9.403, "beta": 107.57}, "sites": [["Rb", "2e", 0.2068, 0.25, 0.3034], ["Th", "2e", 0.3086, 0.25, 0.8155], ["Se", "2e", 0.6803, 0.25, 0.3816], ["Se", "2e", 0.6977, 0.25, 0.9685], ["F", "2e", 0.0221, 0.25, 0.7573]], "relaxed_in": "r²SCAN+rVV10", "starting_structure": "a calculated one from the Alexandria database"}, "ground_state": {"method": "r²SCAN+rVV10", "program": "dft", "energy_above_hull_meV_per_atom": 38, "magnetic_order": "none"}, "notes_on_the_results": {"notes": ["As the potential relaxes it, without DFT, the interstitial can rest in several forms. Form A is at (0.02, 0.25, 0.48), with 3 F at 2.62 to 2.72 Å, 3 Se at 3.07 to 3.27 Å and 1 Rb at 3.10 Å. Form B, which is 0.10 eV higher, is at (0.04, 0.25, 0.06), with 3 F at 2.70 Å, 3 Se at 2.96 to 3.15 Å and 1 Rb at 3.11 Å.", "For comparison, r²SCAN+rVV10 by the DFT code puts the limiting saddle 0.19 eV above the same form of the interstitial, with the same correction for the cell's size, where HSE06 has 0.18.", "On the interstitial as r²SCAN+rVV10 had relaxed it, HSE06 found forces of 0.11 eV/Å (rms), and took 1 step, which moved atoms by up to 0.03 Å. On the saddle as r²SCAN+rVV10 had relaxed it, HSE06 found forces of 0.11 eV/Å (rms), and took 1 step, which moved atoms by up to 0.04 Å.", "Of 7 candidate hops, the potential has a finished band for 6. The search dropped 1 of the 7 beforehand, for lying over about 5 eV halfway or for sliding to another resting place. With no correction for the cell's size, it has the limiting hop's top at 0.26 eV. The lowest hops that this calculation left to the potential are one from form A to form B, in which 2 atoms move, but not in step, by 2.57 and 2.30 Å, with its top at 0.28 eV; one from form B to form B, of 2.40 Å, at 0.37 eV; one from form A to form B, of 4.97 Å, at 0.60 eV.", "To the potential this lattice is squeezed, with a mean pressure of 0.8 GPa, which can shift its own values.", "In the supercell the potential has 0.26 eV for the saddle that limits its own easiest path, and on the same structures, with no atom moved, a second potential, PET-OMat, has 0.21 eV."]}, "run_times": {"this_property": ["HSE06 single point, 7 runs: from 15 s (10 atoms, 18 k-points) to 4.2 min (61 atoms, 1 k-point, charged cell) on 16 vCPUs, summing to 15 min.", "r²SCAN+rVV10 single point, 7 runs: from 9 s (10 atoms, 18 k-points) to 81 s (61 atoms, 1 k-point, charged cell) on 4 vCPUs (Intel Xeon), summing to 6.6 min.", "The learned potential PET-MAD, relaxations and nudged elastic bands for an interstitial's hops, then single points of the smaller cell in PET-OMat (61 atoms, at least 6 paths, minima and saddles relaxed again with 241 atoms): 3.8 min on 16 vCPUs (Intel Xeon).", "The learned potential PET-MAD, finite-difference Hessian to precondition DFT's steps, 3 runs (61 atoms): 43 to 51 s each on 4 vCPUs (AMD EPYC), summing to 2.3 min.", "Together these used 5.5 vCPU-hours."]}}